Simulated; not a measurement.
{"formula": "BiBr3", "space_group": "C2/m", "property": "refractive index and optical absorption", "method": {"name": "r²SCAN with spin–orbit coupling, by independent particles, with the shift that would give HSE06's gap without the coupling, and without excitons, local fields or phonons", "program": "dft", "known_error": "In our tests it missed 15 measured gaps of compounds of Tl, Pb or Bi by 0.4 eV on average, mostly too low, and eight refractive indices were 4% too high."}, "notes": ["Each transition is smeared by 0.1 eV, which limits how well an onset is placed.", "Local fields would lower the index and the absorption most for light polarised perpendicular to its layers. In our tests on four layered semiconductors, that index less the one within the layers was 0.2 to 0.6 too high, so a large birefringence may be half the real one, and a small one many times too small or of the wrong sign.", "The remaining notes are on the crystal's structure and ground state.", "Without spin–orbit coupling, the gap in r²SCAN+rVV10 of a compound of Pb, Bi or Po can be far wider than the real one, as it is in PbTe and Bi₂Te₃.", "With spin–orbit coupling a gap in r²SCAN+rVV10 is usually too narrow, so it needn't be nearer the real one than the gap without."], "values": {"refractive_index_at_long_wavelengths": 2.37, "electronic_permittivity": 5.6, "refractive_index_at_589_nm": 2.63, "refractive_index_at_589_nm_by_polarisation": {"perpendicular to the ab plane": 2.56, "along a": 2.66, "along b": 2.67}, "birefringence_at_long_wavelengths": 0.065, "birefringence_at_589_nm": 0.109, "abbe_number": null, "onset_of_direct_absorption_at_1_per_μm_eV": 2.54, "onset_above_band_gap_eV": 0.0, "onset_of_direct_absorption_at_10_per_μm_eV": 2.86, "direct_absorption_at_589_nm_per_μm": 0, "efficiency_of_an_ideal_solar_cell_0.5_μm_thick_by_direct_absorption_percent": 11.5}, "structure": {"cell": {"a": 7.133, "b": 12.35, "c": 6.825, "beta": 110.19}, "sites": [["Bi", "4g", 0, 0.1664, 0], ["Br", "4i", 0.2428, 0, 0.2622], ["Br", "8j", 0.2463, 0.1697, 0.7439]], "relaxed_in": "r²SCAN+rVV10", "starting_structure": "a calculated one from the Materials Project"}, "ground_state": {"method": "r²SCAN+rVV10", "program": "dft", "energy_above_hull_meV_per_atom": 0, "magnetic_order": "none"}, "notes_on_the_results": {"notes": ["Every transition is moved up by 0.39 eV, which without the coupling would make the least direct gap 3.45 eV, as in HSE06. The coupling narrows r²SCAN's least direct gap by 0.92 eV, to 2.15 eV, which the shift makes 2.54 eV. It narrows r²SCAN's band gap by 0.92 eV, and the same change turns the 3.45 eV in HSE06 into 2.54 eV.", "The polarisations' onsets lie close together: their spread, from where one reaches 1 per μm to where all do, is 0.01 eV.", "Up to 10 eV, the mean ε₂, smoothed, has peaks of 6.7 at 3.8 eV and 7.0 at 5.7 eV.", "The mean index rises by 0.3765 from 656 to 486 nm, for an Abbe number of 4.3, which doesn't count, since the crystal absorbs at or near those wavelengths.", "Sunlight (AM1.5G) offers 5.7 mA/cm² above the band gap of 2.54 eV, of which a film 500 nm thick on a mirror, with no reflection at its front, absorbs 5.6. With only the radiative loss of a perfect absorber with that gap, a film's efficiency would be 11.5%.", "Without the coupling, by the same functional and shift, absorption would reach 1 per μm at 3.52 eV, which is 0.07 eV above its band gap of 3.45 eV; the spread between polarisations would be 0.32 eV; the index at 589 nm would be 2.41; the Abbe number would be 11.8; a film's efficiency would be 1.2%."]}, "run_times": {"this_property": ["r²SCAN single point, 2 runs (8 atoms): 8 s (36 k-points) and 12 s (135 k-points) on 4 vCPUs (AMD EPYC).", "r²SCAN single point with band energies, 2 runs (8 atoms, 36 k-points): 10 s (bands at 25 k-points) and 20 s (bands at 84 k-points) on 4 vCPUs (AMD EPYC).", "HSE06 single point with band energies (8 atoms, 3×3×3 k-mesh, bands at 5 k-points): 15 s on 16 vCPUs (AMD EPYC).", "r²SCAN+SOC single point with band energies (8 atoms, 36 k-points, with a search for the band edges over many further k-points): 8 s on 16 vCPUs (AMD EPYC).", "r²SCAN+SOC single point with independent-particle optics (8 atoms, 60 k-points, 1,620-point k-mesh for the optics, 98 empty bands): 35 min on 16 vCPUs (AMD EPYC).", "r²SCAN single point with independent-particle optics (8 atoms, 60 k-points, 1,620-point k-mesh for the optics, 49 empty bands): 2.4 min on 16 vCPUs (AMD EPYC).", "r²SCAN single point with independent-particle optics (8 atoms, 4×4×4 k-mesh, 49 empty bands): 3.3 min on 4 vCPUs (AMD EPYC).", "Together these used 10 vCPU-hours."]}}